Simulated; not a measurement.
{"formula": "SrNi2Si", "space_group": "Pmmn", "property": "plasma frequency and Fermi velocity", "method": {"name": "r²SCAN", "program": "The DFT code and BoltzTraP2 26.3.1", "known_error": "In our tests on 28 metals, its plasma frequencies missed the measured ones by 13% in the median and were mostly too high, most of all in the magnets Fe and FeSn, at 1.7 and 2.6 times the measured."}, "notes": ["BoltzTraP2 interpolated the bands from 612 irreducible k-points. The sums over the Fermi surface are at 300 K, without spin–orbit coupling. The plasma frequency is Drude's, unscreened. All electrons are taken to have one mean free path λ, which isn't calculated. Correlations that make electrons heavier are left out."], "values": {"plasma_frequency_eV": 4.0, "rms_fermi_velocity_1e5_m_per_s": 5.82, "resistivity_times_mean_free_path_1e-16_ohm_m2": 19.0, "lowest_plasma_frequency_eV": 1.12, "highest_plasma_frequency_eV": 4.85, "resistivity_times_mean_free_path_along_best_axis_1e-16_ohm_m2": 12.5, "resistivity_times_mean_free_path_along_worst_axis_1e-16_ohm_m2": 154}, "structure": {"origin_choice": 2, "cell": {"a": 3.991, "b": 6.469, "c": 5.682}, "sites": [["Sr", "2a", 0.25, 0.25, 0.1187], ["Ni", "4e", 0.25, 0.064, 0.6016], ["Si", "2b", 0.25, 0.75, 0.4028]], "relaxed_in": "r²SCAN", "starting_structure": "a calculated one from the Open Quantum Materials Database"}, "ground_state": {"method": "r²SCAN", "program": "dft", "energy_above_hull_meV_per_atom": 0, "magnetic_order": "none"}, "notes_on_the_results": {"notes": ["The plasma frequency is 4.85 eV along b, 4.82 along a and 1.12 along c, with a root mean square of 4.00.", "The resistivity times λ is 12.5 × 10⁻¹⁶ Ω m² along b, 14.0 along a and 154 along c, with a harmonic mean of 19.0."]}, "run_times": {"this_property": ["r²SCAN single point with band energies (8 atoms, 280 k-points, bands at 96 k-points): 25 s on 4 vCPUs (Intel Xeon).", "r²SCAN single point with band energies, 4 runs (8 atoms, 280 k-points): from 6 s (bands at 236 k-points) to 14 s (bands at 612 k-points) on 16 vCPUs (AMD EPYC), summing to 35 s.", "BoltzTraP2, band interpolation and Boltzmann transport, 3 runs (8 atoms, 4 bands): from 4 s (96 irreducible k-points) to 6 s (612 irreducible k-points) on 4 vCPUs (AMD EPYC), summing to 14 s.", "Together these used 12 vCPU-minutes."]}}